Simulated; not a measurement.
{"formula": "Sr2Au2Ga3", "space_group": "C2/m", "property": "Mössbauer parameters", "of": {"nucleus": "197Au"}, "method": {"name": "r²SCAN", "program": "dft", "known_error": "Those of linear gold(I) were 11 to 38% too small, and those of square-planar gold(III) up to 1.9 mm/s off, most of all where the measured one is near zero."}, "notes": ["Spin–orbit coupling is left out, which can move the gradients at and beside Au. In our tests it moved some heavy elements' by next to nothing, and Bi's in Bi₂Se₃ by over half.", "Where the asymmetry is near 1, the signs and Vzz's axis say little.", "The line was fitted to shifts from −1.47 to +2.45 mm/s, so one outside that range may be further off."], "values": {"sites": {"Au": {"isomer_shift_mm_per_s": null, "quadrupole_splitting_mm_per_s": 2.87, "Vzz_1e21_V_per_m2": 23.4, "asymmetry": 1.0}}}, "structure": {"cell": {"a": 11.683, "b": 4.416, "c": 6.798, "beta": 100.54}, "sites": [["Sr", "4i", 0.324, 0, 0.269], ["Au", "4i", 0.4018, 0, 0.8058], ["Ga", "2a", 0, 0, 0], ["Ga", "4i", 0.0676, 0, 0.3797]], "relaxed_in": "r²SCAN", "starting_structure": "a calculated one from the Alexandria database"}, "ground_state": {"method": "r²SCAN", "program": "dft", "energy_above_hull_meV_per_atom": 83, "magnetic_order": "none"}, "notes_on_the_results": {"notes": ["The parameters are for atoms at rest. Velocities are for the γ ray of 77.3 keV. The splitting has the sign of eQVzz, for the ground level's tabulated quadrupole moment Q of +547 mb (Stone, IAEA, INDC(NDS)-0833, 2021).", "At Au the isomer shift comes out as +4.56 mm/s.", "At Au the asymmetry is so near 1 that the quadrupole splitting and Vzz have no sign.", "By Löwdin's projections in the DFT code, Au's d orbitals hold 9.61 electrons, and dxy + dx²−y² − (dxz + dyz)/2 − dz² is −0.07, with z along the axis of Vzz. These counts move charge from anions to cations, so they compare only between sites with like neighbours, and to about 0.03 electron. A positive imbalance makes Vzz more positive, but uneven p orbitals, which aren't counted, often outweigh it.", "The isomer shift is against a source in Pt, from the density at the nucleus by a straight line that is fitted to the measured shifts of 12 sites. It misses those by nearly a fifth of their range, so the shift isn't given as a value."]}, "run_times": {"this_property": ["r²SCAN single point with electric field gradients (7 atoms, 2,400 k-points): 21 s on 16 vCPUs (Intel Xeon).", "r²SCAN single point with electric field gradients on a coarser k-mesh as a check (7 atoms, 1,296 k-points): 1.8 min on 4 vCPUs (Intel Xeon).", "r²SCAN single point (7 atoms, 576 k-points): 17 s on 16 vCPUs (Intel Xeon).", "Together these used 17 vCPU-minutes."]}}